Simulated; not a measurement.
{"formula": "Mg2AuInSe4", "space_group": "I-42m", "property": "Pockels effect", "method": {"name": "r²SCAN perturbation theory for χ⁽²⁾, the Raman tensors and the Born charges, and r²SCAN+rVV10 finite displacements for the vibrations at Γ, in a clamped cell at 0 K and at low optical frequency", "program": "The DFT code, with our own scripts for combining those by Veithen, Gonze and Ghosez's formula", "known_error": "In our tests of χ⁽²⁾, from which the electrons' part follows, on CdTe, ZnGeP₂, GaAs and ZnO, whose gaps in r²SCAN are under 1.5 eV, the largest entries were 1.2, 1.2, 1.35 and 3.2 times those measured with infrared light (ZnO's by Zu et al., arXiv:2304.14532), and a smaller entry was far rougher."}, "notes": ["The electrons' response keeps r²SCAN's own gap, which is about 1.1 eV on its k-mesh, though a mesh can miss the band edges. The electrons' part of r doesn't rest on the vibrations, and is given for its own best directions.", "The values leave out spin–orbit coupling."], "caution": "The crystal's structure or ground state is in some doubt; see the notes after the results.", "structure": {"cell": {"a": 6.027, "c": 11.69}, "sites": [["Mg", "4d", 0, 0.5, 0.25], ["Au", "2a", 0, 0, 0], ["In", "2b", 0, 0, 0.5], ["Se", "8i", 0.2478, 0.2478, 0.3719]], "relaxed_in": "r²SCAN+rVV10", "starting_structure": "a calculated one from the Alexandria database"}, "values": {"largest_r_pm_per_V": null, "largest_n3r_pm_per_V": null, "largest_n3r_over_the_permittivity_along_the_field_pm_per_V": null, "largest_electrons_part_pm_per_V": 0.48, "refractive_indices_for_light_polarised": {"across c": 2.616, "along c": 2.491}}, "ground_state": {"method": "r²SCAN+rVV10", "program": "dft", "energy_above_hull_meV_per_atom": 84, "magnetic_order": "none"}, "notes_on_the_results": {"notes": ["No r is given. A polar vibration, at 13i cm⁻¹, is too near zero to tell whether the crystal would distort, since for such a vibration a real frequency under 20 cm⁻¹ can't be told from an imaginary one. That vibration's kinetic energy is 53% Au, 35% Se and 10% Mg.", "The remaining notes are on the crystal's structure and ground state.", "At its size, the gap in r²SCAN+rVV10 is typically 20 to 40% too narrow, by our tests, and can be under half the real one."]}, "run_times": {"this_property": ["r²SCAN DFPT Raman tensors and χ⁽²⁾ with their ground state (8 atoms, 4×4×4 k-mesh, 8×8×8 k-mesh for the density and further k-points of its own for the field's response): 3.7 min on 16 vCPUs (AMD EPYC).", "r²SCAN+rVV10 finite-difference Γ-point phonons with their ground state, 2 runs (8 atoms): 62 s (5×5×5 k-mesh) and 2.2 min (432 k-points) on 16 vCPUs.", "r²SCAN DFPT permittivity and Born charges with their ground state (8 atoms, 5×5×5 k-mesh, 8×8×8 k-mesh for the density and further k-points of its own for the field's response): 1.9 min on 16 vCPUs (Intel Xeon).", "Together these used 2.4 vCPU-hours."]}}